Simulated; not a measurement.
{"formula": "YBiTe", "space_group": "I4/mmm", "property": "optical response and colour of a metal", "method": {"name": "r²SCAN+rVV10", "program": "dft", "known_error": "In our tests on 21 metals, its reflectance near 633 nm missed the measured one by 4 percentage points in the median, but by 19 to 28 in copper, TiN and AuAl₂, and in an earlier test by 38 in VN."}, "notes": ["The spectrum is that of independent particles, without local fields or spin–orbit coupling. The free electrons' damping isn't calculated, but taken as 0.1 eV. The transitions between bands are smeared by 0.1 eV, and their lifetimes, which would smooth peaks and dips, are left out.", "A reflectance is a flat surface's at normal incidence, and the colour is that of its mirror reflection in daylight. They and ε are means over polarisations. The film is free-standing and has that mean ε, and the sunlight is AM1.5G. The sphere is far smaller than the wavelength, and a value for a range is a mean over photon energy. The dip is the lowest clear local minimum from 390 to 750 nm, and its place is only rough.", "The lowest plasmon is taken as the first energy at which ε₁ rises through zero with an ε₂ under 2, or under 5 if that zero is sharp. The strongest peak of energy loss can lie far higher. Over 8 eV ε₁ often grazes zero, so the plasmon can be many eV wide, and another zero could have counted. Its energy hasn't been tested against measurement."], "caution": "The crystal's structure or ground state is in some doubt; see the notes after the results.", "structure": {"cell": {"a": 4.354, "c": 18.766}, "sites": [["Y", "4e", 0, 0, 0.1435], ["Bi", "4c", 0, 0.5, 0], ["Te", "4e", 0, 0, 0.312]], "relaxed_in": "r²SCAN+rVV10", "starting_structure": "a calculated one from the Alexandria database"}, "values": {"unscreened_plasma_energy_of_free_electrons_eV": 4.9, "least_unscreened_plasma_energy_over_polarisations_eV": 0.58, "polarisation_of_plasmon_and_onset": "across c", "lowest_plasmon_eV": 15.28, "interband_onset_eV": null, "reflectance_percent": {"450 nm": 39, "550 nm": 40, "633 nm": 31, "650 nm": 31}, "permittivity_at_633_nm": {"ε1": 6.9, "ε2": 6.1}, "dip_in_reflectance": {"wavelength_nm": 650, "reflectance_percent": 30}, "interband_ε2": {"0.5 eV": 4.8, "0.75 eV": 9.1, "1 eV": 8.4, "1.25 eV": 5.5, "1.5 eV": 5.3, "2 eV": 6.3, "3 eV": 13, "5 eV": 9.5}, "colour_CIELAB": {"L*": 69, "a*": -7, "b*": -1, "C*": 8}, "sunlight_absorbed_by_an_opaque_piece_percent": 48, "daylight_through_a_10_nm_film_percent": 41, "width_of_hyperbolic_range_eV": 1.31, "absorption_of_a_small_sphere_in_water_um2_per_um3": {"400 to 700 nm": 15, "700 to 1350 nm": 9.3}, "mean_interband_ε2_from_800_to_2500_nm": 6.9}, "ground_state": {"method": "r²SCAN+rVV10", "program": "dft", "energy_above_hull_meV_per_atom": 11, "magnetic_order": "none"}, "notes_on_the_results": {"notes": ["The free electrons' plasma energy is 4.90 eV (6.0 across c and 0.6 along c). The plasmon is given for light polarised across c, where the crystal conducts best. That polarisation's ε₁ first rises through zero at 1.83 eV, but with an ε₂ of 5.3 that is too damped to count as a plasmon. The lowest zero that is sharp, or has little loss, is the plasmon at 15.28 eV.", "Up to 8 eV, the mean ε₂ of the transitions between bands has local peaks of 10 at 0.9 eV and 16 at 3.4 eV. For light polarised across c, the ε₂ of the transitions between bands is already over 1 at 0.3 eV, the lowest energy that is looked at, so no onset is given. A clear window, in which it stays under 1 just above the plasmon, is looked for only where the plasmon lies under 5 eV.", "At 633 nm, depending on the polarisation, it reflects 29% across c and 36% along c, a contrast of 7 points.", "Between 0.5 and 5 eV, a small sphere of it in water absorbs with its most prominent peak at 1.70 eV, where its cross-section for each volume is 24 μm² per μm³ and ε is −3.1 + 5.2i for the polarisation that absorbs most. By 5 eV that cross-section has risen further, to 55. The sphere's plasmon needs ε₁ near −3.5 and a small ε₂.", "From 0.3 eV, the lowest energy that is looked at, to 1.61 eV the crystal is hyperbolic: ε₁ is negative for one polarisation and positive for another, and in both larger in size than ε₂. The loss matters least at 0.53 eV, where ε is −135 + 29i across c and 18 + 3.1i along c. Its upper end is set by the negative ε₁, and just beyond it ε is −5.1 + 5.3i across c.", "The remaining notes are on the crystal's structure and ground state.", "The crystal lies 11 meV per atom above another structure of this formula, one from Alexandria in space group P4/nmm."]}, "run_times": {"this_property": ["r²SCAN+rVV10 single point with independent-particle optics (6 atoms, 400 k-points, 200-point k-mesh for the optics, 101 bands, k·p interpolation between the k-points): 67 s on 4 vCPUs (AMD EPYC)."]}}